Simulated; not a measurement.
{"formula": "Sm2Co17H3", "space_group": "R-3m", "property": "Bader charges", "method": {"name": "r²SCAN, with Bader's analysis of the density", "program": "our DFT code", "known_error": "In our tests on ten compounds of lanthanides with 4f in the core, our DFT code's charge on the lanthanide was 0.03 to 0.08 e higher than VASP's, and no other element's differed by more."}, "notes": ["Sites are numbered by element in the order of the structure's list, and are given only where an element's atoms differ by 0.05 e or more.", "A Bader charge is not an oxidation state: in a salt it's usually smaller, and in an alloy it also counts how the atoms share the space.", "Our own script averages the atoms' charges, and gives any maximum of the density on a bond between two like atoms of a non-metal or metalloid to those atoms.", "Electrons between the atoms, as in an electride, count as an atom's unless the density has a maximum there.", "The remaining notes are on the crystal's structure and ground state.", "Sm is calculated as trivalent, with its 4f electrons held in the core, so their moment and levels are left out. Its PAW file is pslibrary's, regenerated with an added f projector that was set by agreement with VASP.", "r²SCAN can give a metal moments that are too large, or that the real one lacks, and can choose the wrong order.", "r²SCAN puts the magnetic metals Cr, Fe and Co too low in energy beside many of their compounds, so this crystal's energy above the hull may be too high."], "structure": {"cell": {"a": 8.381, "c": 12.085}, "sites": [["Sm", "6c", 0, 0, 0.3462], ["Co", "6c", 0, 0, 0.0952], ["Co", "9d", 0.5, 0, 0.5], ["Co", "18f", 0.2805, 0, 0], ["Co", "18h", 0.1629, 0.8371, 0.1819], ["H", "9e", 0.5, 0, 0]], "relaxed_in": "r²SCAN", "starting_structure": "a calculated one from the Materials Project"}, "values": {"mean_charges_e": {"Sm": 1.56, "Co": -0.11, "H": -0.41}, "charges_of_unlike_sites_e": {"Co1": 0.01, "Co2": -0.16, "Co3": -0.08, "Co4": -0.16}, "mean_basin_volumes_Å3": {"Sm": 16.4, "Co": 11.8, "H": 3.9}}, "ground_state": {"method": "r²SCAN", "program": "our DFT code", "energy_above_hull_meV_per_atom": 92, "magnetic_order_without_4f_moments": "ferromagnetic"}, "run_times": {"this_property": ["Our DFT code, r²SCAN single point with Bader charges (22 atoms, 400 k-points, spin-polarised): 1.9 min on 16 vCPUs (Intel Xeon)."]}}